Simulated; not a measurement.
{"formula": "CrIrCl6", "space_group": "C2", "property": "effective masses", "method": {"name": "r²SCAN+U+rVV10 without spin–orbit coupling or phonons, as the bare bands' conductivity masses, averaged over each edge's carriers at 300 K", "program": "The DFT code and BoltzTraP2 26.3.1"}, "notes": ["The layers lie in the ab plane.", "A carrier's mass is the harmonic mean over directions.", "The distance to the next band is the least at one k-point, among the states within 0.1 eV of the edge.", "A density-of-states mass is that of one band with both spins which would hold as many carriers.", "Spin–orbit coupling on its heavy atoms can change the masses markedly.", "The moments are held in their order, which a real crystal may have lost at 300 K. Another order, even of nearly the same energy, can halve or double a heavy mass.", "These masses can depend strongly on the U, and with the same U two codes differed by a quarter in one of our tests. Real carriers in such a crystal may hop as small polarons, which are left out.", "Coordinates of k are in the reciprocal axes of the conventional cell.", "The remaining notes are on the crystal's structure and ground state.", "In our tests on five chlorides and bromides, the gap in r²SCAN with a U was up to 1.5 eV too narrow.", "With spin–orbit coupling a gap in r²SCAN+U+rVV10 is usually too narrow, so it needn't be nearer the real one than the gap without.", "r²SCAN+U+rVV10 can choose the wrong magnetic order, or give one to a crystal that really has none."], "caution": "Some of these results are doubtful; see the notes after them.", "structure": {"cell": {"a": 5.96, "b": 10.318, "c": 6.052, "beta": 108.43}, "sites": [["Cr", "2a", 0, 0, 0], ["Ir", "2a", 0, 0.3332, 0], ["Cl", "4c", 0.2246, 0.1669, 0.2334], ["Cl", "4c", 0.2507, 0.341, 0.7684], ["Cl", "4c", 0.2518, 0.9919, 0.7685]], "relaxed_in": "r²SCAN+U+rVV10 (U = 1 eV on Cr)", "starting_structure": "a calculated one from the Open Quantum Materials Database"}, "values": {"electron_mass_mₑ": 5.4, "electron_masses_by_direction_mₑ": {"at 3° from [101]": 2.4, "along b": 10, "at 4° from [10−1]": 25}, "electron_mass_within_layers_mₑ": 8.3, "electron_density_of_states_mass_mₑ": 5.9, "effective_density_of_conduction_states_at_300_K_per_cm3": 3.6e+20, "conduction_bottom_at": "zone-boundary point k = (0, 1, 0.5)", "distance_to_the_next_conduction_band_of_its_spin_eV": 0.03, "distance_to_the_conduction_bottom_of_the_other_spin_eV": 0.73, "hole_mass_mₑ": 3.1, "hole_masses_by_direction_mₑ": {"at 15° from [10−1]": 2.5, "along b": 3.5, "at 16° from [101]": 3.6}, "hole_mass_within_layers_mₑ": 3.3, "hole_density_of_states_mass_mₑ": 2.9, "effective_density_of_valence_states_at_300_K_per_cm3": 1.3e+20, "valence_top_at": "zone-boundary point k = (0, 1, 0)", "distance_to_the_next_valence_band_of_its_spin_eV": 0.14, "distance_to_the_valence_top_of_the_other_spin_eV": 0.01}, "ground_state": {"method": "r²SCAN+U+rVV10", "program": "dft", "energy_above_hull_meV_per_atom": 5, "magnetic_order": "ferromagnetic", "kind_of_order_is_decided_in_this_method": false}, "notes_on_the_results": {"notes": ["The gap of these bands, 1.70 eV, is well under HSE06's, 2.86, but HSE06 can overstate the gaps of such compounds, so either may be the nearer.", "The remaining notes are on the crystal's structure and ground state.", "The magnetic order is undecided, since the lowest states are too close to rank with confidence.", "The gap depends on the order: in r²SCAN+U+rVV10 and on the same k-points, another state, with opposed spins and no net moment, has a gap that is 0.11 eV wider."], "on_the_method": {"known_error": "We have no test on magnets or on bands as narrow as its electrons' and holes', whose masses depend strongly on the functional and the U, and whose real carriers often hop as small polarons."}}, "run_times": {"this_property": ["r²SCAN+U+rVV10 single point with band energies, 5 runs (8 atoms, 240 k-points, spin-polarised): from 18 s (bands at 86 k-points) to 42 s (bands at 320 k-points) on 16 vCPUs, summing to 2.5 min.", "BoltzTraP2, band interpolation and Boltzmann transport (8 atoms, 8 bands, 612 irreducible k-points): 14 s on 4 vCPUs (AMD EPYC).", "Together these used 42 vCPU-minutes."]}}